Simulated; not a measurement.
{"formula": "C16H10N4O4", "space_group": "P-1", "property": "orbital make-up of the electronic states", "method": {"name": "r²SCAN+rVV10, with Löwdin's projections of the states", "program": "our DFT code", "known_error": "In our tests on 61 crystals, our DFT code and VASP agreed within 0.05 eV on a centre and 1 point on a share nine times in ten, but another choice of orbitals often changes a share by 10 to 60% of itself, and typically moves a centre by 0.1 eV, or by 0.3 for an early metal's d and 0.7 for a metal's p."}, "notes": ["Our DFT code projects the states on free atoms' orbitals, made orthogonal by Löwdin's method, and our own script averages over energy, so counts and shares are approximate.", "A shell's centre is the mean energy of the middle 80% of its filled states, over all its element's atoms, and its marks are the means around their 10% and 90% points. Its count includes its share of the bonds, so a formally empty shell has one too.", "What a shell has below the lowest energy that is counted, as in the 2s bands of N, O and F, is left out, so its count can be short.", "Energies are from the valence-band top, and states are counted down to −12 eV. A shell may have gaps between its marks, so its centre is a mean and needn't be a level. Weight in a distant band can pull a mark far out, and the centre too.", "The shares of the highest filled and the lowest empty state are means over any states that are degenerate with them. Those within 0.3 eV can differ, since a flatter band nearby can outweigh that state.", "The rest of the states lies in shells that aren't named, such as most elements' outer s, or in no orbital, as between the atoms.", "The remaining notes are on the crystal's structure and ground state.", "In a crystal of molecules, the gap in r²SCAN+rVV10 was typically 35 to 45% narrower than by G₀W₀ in our tests."], "structure": {"cell": {"a": 7.864, "b": 9.942, "c": 10.54, "alpha": 108.08, "beta": 106.39, "gamma": 100.33}, "sites": [["C", "2i", 0.0148, 0.2859, 0.4235], ["C", "2i", 0.0796, 0.834, 0.824], ["C", "2i", 0.1882, 0.8973, 0.3293], ["C", "2i", 0.2078, 0.6386, 0.2336], ["C", "2i", 0.2138, 0.7736, 0.2197], ["C", "2i", 0.2214, 0.9543, 0.9554], ["C", "2i", 0.2203, 0.5229, 0.1254], ["C", "2i", 0.24, 0.5497, 0.0075], ["C", "2i", 0.2379, 0.7899, 0.0975], ["C", "2i", 0.2599, 0.4366, 0.8937], ["C", "2i", 0.29, 0.0921, 0.9531], ["C", "2i", 0.2938, 0.0479, 0.5726], ["C", "2i", 0.277, 0.9367, 0.0866], ["C", "2i", 0.4037, 0.208, 0.0801], ["C", "2i", 0.4457, 0.7015, 0.6596], ["C", "2i", 0.4434, 0.1808, 0.2055], ["H", "2i", 0.0371, 0.7242, 0.4937], ["H", "2i", 0.034, 0.397, 0.4235], ["H", "2i", 0.145, 0.2588, 0.4368], ["H", "2i", 0.1548, 0.0355, 0.5754], ["H", "2i", 0.1949, 0.6232, 0.3283], ["H", "2i", 0.2121, 0.4156, 0.1322], ["H", "2i", 0.2491, 0.109, 0.8536], ["H", "2i", 0.3413, 0.1475, 0.5541], ["H", "2i", 0.3893, 0.0495, 0.6704], ["H", "2i", 0.4603, 0.3169, 0.0834], ["O", "2i", 0.0634, 0.2373, 0.177], ["O", "2i", 0.0776, 0.9637, 0.3004], ["O", "2i", 0.1254, 0.8195, 0.7096], ["O", "2i", 0.2973, 0.921, 0.4606], ["N", "2i", 0.2495, 0.6795, 0.993], ["N", "2i", 0.2816, 0.3467, 0.8043], ["N", "2i", 0.3557, 0.6054, 0.5519], ["N", "2i", 0.3848, 0.0479, 0.209]], "relaxed_in": "r²SCAN+rVV10", "starting_structure": "a measured one from the Crystallography Open Database"}, "values": {"filled_shells": {"C 2p": {"electrons_per_atom": 2.6, "centre_eV": -4.69, "lower_mark_eV": -9.4, "upper_mark_eV": -1.1}, "H 1s": {"electrons_per_atom": 0.7, "centre_eV": -4.96, "lower_mark_eV": -9.7, "upper_mark_eV": -1.8}, "O 2p": {"electrons_per_atom": 4.4, "centre_eV": -3.12, "lower_mark_eV": -6.9, "upper_mark_eV": -0.3}, "N 2p": {"electrons_per_atom": 3.5, "centre_eV": -2.7, "lower_mark_eV": -6.6, "upper_mark_eV": -0.6}}, "shares_within_0.3_eV_of_the_valence_band_top_percent": {"O 2p": 44, "C 2p": 39, "N 2p": 14, "H 1s": 1, "the rest": 3}, "shares_within_0.3_eV_of_the_conduction_band_bottom_percent": {"C 2p": 72, "N 2p": 18, "O 2p": 6, "the rest": 3}, "shares_of_the_highest_filled_state_percent": {"C 2p": 62, "N 2p": 18, "O 2p": 17, "the rest": 3}, "shares_of_the_lowest_empty_state_percent": {"C 2p": 72, "N 2p": 16, "O 2p": 7, "the rest": 4}}, "ground_state": {"method": "r²SCAN+rVV10", "program": "our DFT code", "energy_above_hull_meV_per_atom": 319, "magnetic_order": "none"}, "notes_on_the_results": {"notes": ["The remaining notes are on the crystal's structure and ground state.", "Its volume ends 9% smaller than in the measured structure from which it began. The calculation leaves out thermal and zero-point expansion."]}, "run_times": {"this_property": ["Our DFT code, r²SCAN+rVV10 single point with density of states (68 atoms, 36 k-points, 288-point k-mesh for the density of states): 5.4 min on 16 vCPUs (Intel Xeon)."]}}